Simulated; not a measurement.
{"formula": "Sc6As3SeS2", "space_group": "C2/m", "property": "electric field gradients and quadrupole couplings", "method": {"name": "r²SCAN", "program": "dft", "known_error": "In our tests on 74 crystals, 83 quadrupole couplings of various elements lay typically 10% from the measured ones, and within 25% four times in five, though small ones can be far off."}, "notes": ["The gradients are for atoms at rest. Vzz is the tensor's principal value of largest size. A coupling is the size of eQVzz/h, for the isotope's tabulated quadrupole moment Q (Stone, IAEA, INDC(NDS)-0833, 2021). A site's number counts its element's sites in the structure's order."], "caution": "Some of these results are doubtful; see the notes after them.", "values": {"sites": {"Sc1": {"Vzz_1e21_V_per_m2": 0.17, "asymmetry": 0.96, "isotope": "45Sc", "quadrupole_coupling_size_MHz": 0.928, "highest_NQR_line_MHz": 0.179}, "Sc2": {"Vzz_1e21_V_per_m2": -0.38, "asymmetry": 0.4, "isotope": "45Sc", "quadrupole_coupling_size_MHz": 2.03, "highest_NQR_line_MHz": 0.428}, "Sc3": {"Vzz_1e21_V_per_m2": 0.47, "asymmetry": 0.38, "isotope": "45Sc", "quadrupole_coupling_size_MHz": 2.52, "highest_NQR_line_MHz": 0.531}, "As1": {"Vzz_1e21_V_per_m2": 2.11, "asymmetry": 0.18, "Vzz_axis": "towards a neighbouring Sc", "isotope": "75As", "quadrupole_coupling_size_MHz": 15.9, "highest_NQR_line_MHz": 7.98}, "As2": {"Vzz_1e21_V_per_m2": -1.11, "asymmetry": 0.58, "Vzz_axis": "towards a neighbouring Sc", "isotope": "75As", "quadrupole_coupling_size_MHz": 8.34, "highest_NQR_line_MHz": 4.4}, "Se": {"Vzz_1e21_V_per_m2": 1.55, "asymmetry": 0.91}, "S": {"Vzz_1e21_V_per_m2": -0.69, "asymmetry": 0.52, "isotope": "33S", "quadrupole_coupling_size_MHz": 1.16, "highest_NQR_line_MHz": 0.604}}}, "structure": {"cell": {"a": 16.61, "b": 3.811, "c": 7.629, "beta": 103.21}, "sites": [["Sc", "4i", 0.1675, 0, 0.0827], ["Sc", "4i", 0.1709, 0, 0.5864], ["Sc", "4i", 0.4988, 0, 0.2401], ["As", "2a", 0, 0, 0], ["As", "4i", 0.3349, 0, 0.6673], ["Se", "2c", 0, 0, 0.5], ["S", "4i", 0.3326, 0, 0.1662]], "relaxed_in": "r²SCAN", "starting_structure": "a calculated one from the Alexandria database"}, "ground_state": {"method": "r²SCAN", "program": "dft", "energy_above_hull_meV_per_atom": 12, "magnetic_order": "none"}, "notes_on_the_results": {"notes": ["By Löwdin's projections, As1's p orbital along the axis of Vzz holds 1.39 electrons, and the two across it 1.39 each on average; As2's p orbital along the axis of Vzz holds 1.39 electrons, and the two across it 1.39 each on average. These counts move charge from anions to cations, so they compare only between sites with like neighbours, and to about 0.03 electron. In our tests an imbalance of under 0.2 electron followed the gradient poorly.", "At Sc1, Sc2, Sc3, Se and S, a coarser mesh of k-points may change the gradient by up to a quarter, or by 0.04 × 10²¹ V/m² where it is small.", "Where the asymmetry is near 1, Vzz's sign and axis say little."]}, "run_times": {"this_property": ["r²SCAN single point with electric field gradients, 2 runs (12 atoms): 16 s (450 k-points) and 34 s (972 k-points) on 16 vCPUs (AMD EPYC).", "r²SCAN single point (12 atoms, 450 k-points): 23 s on 16 vCPUs (AMD EPYC).", "Together these used 19 vCPU-minutes."]}}